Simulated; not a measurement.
{"series": "Guests put into the same voids of amorphous Ru₈₀P₂₀, in which only the guest changes", "guest": "Ta", "host": "amorphous Ru₈₀P₂₀", "what": "One extra Ta atom, put in turn into each cell's roomiest void and the roomiest that lies 4.5 Å or more from that, and the lowest way that was found out of the place in which it comes to rest. That can be the site of a host atom, which it has pushed away. These are single hops, often uphill or with neighbours moving too, and not a path across the film.", "method": "Plane-wave PAW DFT in our DFT code, in neutral cells at the host's own lattice, with a Gaussian smearing of 0.1 eV and no vibrational terms. r²SCAN relaxed the atoms to about 0.025 eV/Å, and ran climbing-image elastic bands to 0.06, at the one k-point (¼, ¼, ¼) and without the program's default test that a top has only one unstable direction. Its energies are single points with a search for lower electronic states, on a shifted 2×2×2 mesh, with a smooth cutoff centred on 510 eV, and are extrapolated to no smearing. PBEsol and RPBE have the same structures, scaled to the host's volume in that functional, with no relaxation or search of their own, so a very low barrier can come out negative. They start from r²SCAN's state, or for a foreign guest from V to Ni afresh, with a moment on it.", "search": "The learned potential PET-MAD-S 1.6 let the guest fall, up to six times, to any lower state that it found within 2 Å or behind a barrier under 0.3 eV. It then pulled it in up to 16 directions until it rested in a well 2 Å or more away, and relaxed up to six of those paths. r²SCAN ran up to four of the lowest. From r²SCAN's start, another learned potential then made bands to up to 32 points around the guest, and r²SCAN ran up to three of the lowest. Where r²SCAN met a lower start, both searches proposed again from there, for up to six rounds in all. r²SCAN's lowest band from the last start that moves the guest 1.8 Å or more is given, with any that ends in a well preferred.", "definitions": "The solution energy is the cell's with the guest, less the host's and that of an atom of the guest's element. Where the host relaxed to a lower state once the guest was taken out, that state is the reference (host_settled_by_eV). The barrier is the path's top over its start, and the top over the element is the sum of those two. Any settling of the glass along the path counts in its top and end. An element's reference is its crystal, relaxed in each functional: body-centred cubic Ta. A rate is (kT/h) exp(−barrier/kT), with that prefactor assumed, for a guest that is already at the start. It ignores the hop back, and so is no rate of diffusion. Neighbours lie within 0.45 Å of the sum of the two covalent radii. Charges and volumes are Bader's, and are null where the program warned of unstable basins at or beside the guest, and for Be, whose charges proved erratic. Moments are Hirshfeld's, and in a host that is otherwise no magnet a small one on the cell alone may be an artefact. atoms_near lists those within 3.6 Å of the guest, by their x, y and z from it in Å. band is at the one k-point, and gives each image's distance of the guest from its start in Å, and its energy in eV. Of the other bands, an unfinished one was usually stopped as too high, so its top is no saddle, and one to no well ends under 0.05 eV below its top. band's_warnings are the program's own codes. estimated_change_at_a_relaxed_volume_eV comes from the pressures and the bulk modulus, and isn't included in any value.", "lab_check": "This missed its check. In 16 scored cases in Pd–Cu–Si and Fe–Ni–B glasses, the main method's mean barrier was on average 58% from the measured activation energy of diffusion (as tabulated by Faupel et al., Rev. Mod. Phys., 2003), and too low in all, where our mark was 25%. So these single hops' barriers and rates shouldn't be taken for those of long-range diffusion. Changes between guests in one glass were off by a mean of 0.84 eV, or 95% of their measured size, and 29 of the 45 over 0.3 eV had the right sign. No solution energy was checked.", "known_errors": "Sites differ, so in nitrides and carbides a case's mean solution energy has a standard error of about 0.24 eV (34% of its typical size), and its mean barrier one of 0.23 eV (18%). In other hosts those are 0.16 eV (26%) and 0.18 eV (16%). A missed path leaves a barrier too high, and a missed site leaves a solution energy too high and usually its barrier too low. A settling of the glass that no run exposed counts as binding, and leaves a solution energy too low. The later rounds of the search lowered the first round's top by over 0.1 eV in 161 of 791 voids. In 5% of hops the motion across the top is chiefly the host's, so the barrier of the guest's own step may differ. In 15 cases, a search twice as hard from another seed moved 90 solution energies by a mean of 0.24 eV (31% of their mean size): 22 down and 14 up by over 0.1 eV, and at worst by 2.0. It moved 88 barriers by a mean of 0.29 eV (22% of their mean size): 22 down and 24 up by over 0.1 eV, and at worst by 2.5. It moved those 15 cases' mean barriers by a mean of 0.16 eV (12% of their mean size). Going from the one k-point to the mesh moved 1309 barriers of voids and vacancies by a mean of 0.05 eV (5% of their mean size), and a 3×3×3 mesh then moved 16 voids' barriers by a mean of 0.02 eV (1% of their mean size). VASP's r²SCAN, on the same structures, differed from 23 barriers by a mean of 0.005 eV (0.5% of their mean size). The test of a top's order left 13 voids' barriers unchanged, 12 of them in metallic glasses. Three more, in trial cells of nitrides, gave no comparison, as the repeat found a lower start. No larger cell was tried.", "the_host": {"cells": "3 periodic cells with no surface, chosen from four or five for a low energy and no strong Bragg peak, though so small a cell can be partly ordered or demixed. Learned potentials quenched them from the melt (NEP89, under 1 GPa, at about 2 and 40 K/ps). The learned PET-MAD-S 1.6 annealed each briefly and kept whichever of 500 or more local disturbances, swaps of unlike atoms among them, lowered it, and r²SCAN relaxed it to about zero stress. Such a glass can still settle further, and a deposited film can be more porous, less pure or crystalline.", "atoms_in_a_cell": {"P": 20, "Ru": 80}, "in_r²SCAN_without_spin": {"density_g_cm3": 10.66, "one_cell's_rough_bulk_modulus_GPa": 290, "states_at_the_Fermi_level_per_eV_and_atom": 0.82, "mean_Bader_charges_e": {"P": -0.18, "Ru": 0.04}}}, "over_the_voids": {"solution_energy_eV": {"count": 6, "mean": {"PBEsol": -0.29}, "r²SCAN's_range": [-0.98, 0.56], "r²SCAN's_standard_error": 0.24, "methods'_agreement_beyond_0.05_eV": {"on_each_member's_sign": {"agree": 6, "disagree": 0}, "on_each_pair's_order": {"agree": 15, "disagree": 0}}}, "barrier_eV": {"count": 6, "mean": {"r²SCAN": 1.35, "PBEsol": 1.39, "RPBE": 1.26}, "r²SCAN's_range": [2.6], "methods'_agreement_beyond_0.05_eV": {"on_each_member's_sign": {"agree": 6, "disagree": 0}, "on_each_pair's_order": {"agree": 14, "disagree": 0, "too_close_to_tell": 1}}}, "top_over_the_element_eV": {"count": 6, "mean": {"r²SCAN": 1.05, "PBEsol": 1.1, "RPBE": 0.97}, "r²SCAN's_range": [2.1], "methods'_agreement_beyond_0.05_eV": {"on_each_member's_sign": {"agree": 6, "disagree": 0}, "on_each_pair's_order": {"agree": 15, "disagree": 0}}}}, "voids": [{"cell": 1, "doubts": ["Some of these results are doubtful; see the notes after them."], "barrier_eV": {"PBEsol": 0.95, "RPBE": 0.78}, "log10_of_the_hop's_rate_per_s": {"100 °C": {"r²SCAN": 0.8, "PBEsol": 0.1, "RPBE": 2.3, "spread": 2.2}, "400 °C": {"r²SCAN": 6.5, "PBEsol": 6.0, "RPBE": 7.3, "spread": 1.3}}, "in_r²SCAN": {"start's_distance_from_the_void_Å": 1.6, "at_the_start": {"neighbours": {"P": {"count": 2, "shortest_Å": 2.68, "mean_Å": 2.93}, "Ru": {"count": 12, "shortest_Å": 2.56, "mean_Å": 2.85}}, "charge_e": 1.48, "volume_Å³": 12.6, "moment_μB": 0.0, "atoms_near": "Ru 0.79 -1.21 2.11; Ru -0.47 2.35 0.91; Ru 0.24 -1.99 -1.65; Ru -2.59 -0.49 -0.17; P 0.58 1.06 -2.39; Ru 1.66 2.07 -0.62; Ru -1.02 -2.55 0.70; Ru -1.45 -0.11 -2.49; Ru -2.04 1.98 -1.02; Ru 1.69 1.49 2.09; Ru -1.95 -0.65 2.29; Ru 2.22 -0.48 -2.14; Ru 2.61 -1.80 0.07; P -0.25 0.64 3.11; P 0.98 -3.37 0.15"}, "host_atoms_displaced_over_1_Å_at_the_start": {"Ru": 1}, "rise_in_the_cell's_pressure_on_insertion_GPa": 4.12, "estimated_change_at_a_relaxed_volume_eV": {"solution_energy": -0.26, "barrier": -0.04}, "at_the_top": {"neighbours": {"P": {"count": 3, "shortest_Å": 2.73, "mean_Å": 2.93}, "Ru": {"count": 11, "shortest_Å": 2.49, "mean_Å": 2.8}}, "charge_e": 1.47, "volume_Å³": 12.0, "moment_μB": 0.0, "atoms_near": "Ru -0.42 -1.53 -1.92; Ru 0.70 -1.26 2.06; Ru -1.37 1.96 0.88; Ru -2.62 -0.15 -0.56; Ru 1.34 1.52 1.79; Ru 2.16 -1.61 -0.32; P -0.07 1.31 -2.40; Ru 0.91 2.49 -0.66; Ru 1.78 -0.01 -2.31; P 0.35 -2.93 -0.14; Ru -1.65 -2.40 0.61; P -0.58 0.74 2.94; Ru -2.32 -0.36 2.02; P 2.79 -0.37 1.66; Ru 3.29 0.89 -0.27"}, "moving_most_across_the_top": "Ru, 5.2 Å from the guest", "at_the_end": {"neighbours": {"P": {"count": 3, "shortest_Å": 2.59, "mean_Å": 2.72}, "Ru": {"count": 11, "shortest_Å": 2.55, "mean_Å": 2.88}}, "charge_e": 1.49, "volume_Å³": 12.3, "moment_μB": 0.0}, "jump_Å": 2.08, "neighbours_left_behind": 5, "other_atoms_that_moved_over_1_Å": ["Ru 2.3", "Ru 2.0", "Ru 1.3", "Ru 1.0"], "band": [[0.0, 0.0], [0.3, 0.27], [0.6, 0.36], [0.7, 0.48], [0.6, 0.36], [0.7, 1.0], [0.9, 0.81], [1.2, 0.46], [1.5, 0.08], [1.7, -0.37], [2.1, -0.47]], "other_bands'_tops_eV": ["1.68 (to no well)", "1.57 (unfinished)", "2.75 (unfinished)", "2.76 (unfinished)", "4.82 (unfinished)"], "moved_with_spin": false, "rise_in_the_cell's_pressure_from_start_to_top_GPa": 0.28}, "notes_on_the_results": {"doubts": ["The motion across the top is chiefly that of other atoms, so the barrier of the hopping atom's own step may differ."]}}, {"cell": 1, "solution_energy_eV": {"r²SCAN": -0.45, "PBEsol": -0.36, "RPBE": -0.4}, "barrier_eV": {"r²SCAN": 1.26, "PBEsol": 1.14, "RPBE": 1.15}, "top_over_the_element_eV": {"r²SCAN": 0.81, "PBEsol": 0.79, "RPBE": 0.76}, "end_over_start_eV": {"r²SCAN": 0.69, "PBEsol": 0.69, "RPBE": 0.66}, "log10_of_the_hop's_rate_per_s": {"100 °C": {"r²SCAN": -4.1, "PBEsol": -2.6, "RPBE": -2.7, "spread": 1.5}, "400 °C": {"r²SCAN": 3.7, "PBEsol": 4.6, "RPBE": 4.5, "spread": 0.9}}, "in_r²SCAN": {"start's_distance_from_the_void_Å": 0.8, "at_the_start": {"neighbours": {"P": {"count": 3, "shortest_Å": 2.59, "mean_Å": 2.78}, "Ru": {"count": 9, "shortest_Å": 2.5, "mean_Å": 2.64}}, "charge_e": 1.41, "volume_Å³": 11.4, "moment_μB": 0.0, "atoms_near": "Ru -0.39 2.23 -1.04; Ru -1.11 1.60 1.69; Ru -0.46 -0.07 -2.54; Ru -1.69 -1.89 -0.49; Ru 1.71 -1.46 -1.29; P 0.52 -2.50 0.43; Ru -0.74 -1.27 2.14; P 1.30 1.81 1.37; Ru 2.42 0.91 -0.43; Ru -2.64 0.57 -0.88; Ru 2.06 -1.09 1.63; P -2.85 -0.34 1.26"}, "host_atoms_displaced_over_1_Å_at_the_start": {"P": 1, "Ru": 2}, "rise_in_the_cell's_pressure_on_insertion_GPa": 4.03, "estimated_change_at_a_relaxed_volume_eV": {"solution_energy": -0.25, "barrier": 0.0}, "at_the_top": {"neighbours": {"P": {"count": 2, "shortest_Å": 2.49, "mean_Å": 2.53}, "Ru": {"count": 10, "shortest_Å": 2.54, "mean_Å": 2.82}}, "charge_e": 1.47, "volume_Å³": 12.5, "moment_μB": 0.0, "atoms_near": "P 1.24 -0.36 2.13; Ru -0.65 -1.93 -1.52; P 0.17 2.28 -1.16; Ru -2.08 1.33 -0.78; Ru 1.54 1.87 0.98; Ru -1.23 -0.14 2.45; Ru 1.59 -2.28 -0.17; Ru -2.62 -1.02 0.11; Ru 1.83 -0.29 -2.23; Ru -1.13 2.38 1.50; Ru 3.08 -0.18 -0.04; Ru -0.42 0.87 -3.00; P -2.02 -0.66 -2.74"}, "moving_most_across_the_top": "Ru, 4.4 Å from the guest", "at_the_end": {"neighbours": {"P": {"count": 2, "shortest_Å": 2.5, "mean_Å": 2.53}, "Ru": {"count": 11, "shortest_Å": 2.57, "mean_Å": 2.9}}, "charge_e": 1.47, "volume_Å³": 12.8, "moment_μB": 0.0}, "jump_Å": 2.05, "neighbours_left_behind": 5, "other_atoms_that_moved_over_1_Å": ["Ru 2.4", "Ru 2.2", "Ru 1.3", "P 1.1", "Ru 1.1"], "band": [[0.0, 0.0], [0.2, 0.12], [0.5, 0.77], [0.6, 0.75], [0.7, 0.96], [1.1, 1.2], [1.6, 1.03], [1.8, 1.25], [2.0, 1.06], [2.1, 0.79], [2.0, 0.63]], "band's_warnings": ["neb_end_point"], "other_bands'_tops_eV": ["1.38", "1.38", "1.93", "2.35 (unfinished)", "2.50 (unfinished)"], "moved_with_spin": false, "rise_in_the_cell's_pressure_from_start_to_top_GPa": 0.01}}, {"cell": 2, "solution_energy_eV": {"r²SCAN": 0.18, "PBEsol": 0.09, "RPBE": 0.08}, "barrier_eV": {"r²SCAN": 1.12, "PBEsol": 1.13, "RPBE": 1.07}, "top_over_the_element_eV": {"r²SCAN": 1.3, "PBEsol": 1.23, "RPBE": 1.15}, "end_over_start_eV": {"r²SCAN": 0.18, "PBEsol": 0.29, "RPBE": 0.24}, "log10_of_the_hop's_rate_per_s": {"100 °C": {"r²SCAN": -2.2, "PBEsol": -2.4, "RPBE": -1.6, "spread": 0.8}, "400 °C": {"r²SCAN": 4.8, "PBEsol": 4.7, "RPBE": 5.1, "spread": 0.4}}, "in_r²SCAN": {"start's_distance_from_the_void_Å": 0.9, "at_the_start": {"neighbours": {"P": {"count": 4, "shortest_Å": 2.63, "mean_Å": 2.79}, "Ru": {"count": 11, "shortest_Å": 2.59, "mean_Å": 2.85}}, "charge_e": 1.49, "volume_Å³": 11.8, "moment_μB": 0.0, "atoms_near": "Ru -1.58 -0.58 1.98; Ru 0.33 -2.35 1.06; Ru -1.63 0.80 -1.86; P -1.93 1.75 0.35; Ru 2.28 -1.30 -0.43; P 1.15 1.25 -2.05; Ru 1.61 -0.28 2.12; Ru 0.10 2.73 -0.38; Ru -1.86 -1.96 -0.57; P 1.32 1.93 1.61; Ru 2.58 1.33 -0.11; Ru 0.78 -0.92 -2.71; P 0.22 -2.67 -1.36; Ru -0.87 2.00 2.45; Ru -3.51 0.02 -0.04"}, "host_atoms_displaced_over_1_Å_at_the_start": {"P": 2, "Ru": 2}, "rise_in_the_cell's_pressure_on_insertion_GPa": 3.22, "estimated_change_at_a_relaxed_volume_eV": {"solution_energy": -0.15, "barrier": -0.06}, "at_the_top": {"neighbours": {"P": {"count": 3, "shortest_Å": 2.49, "mean_Å": 2.62}, "Ru": {"count": 12, "shortest_Å": 2.55, "mean_Å": 2.99}}, "charge_e": 1.47, "volume_Å³": 12.5, "moment_μB": 0.0, "atoms_near": "P 1.75 1.12 -1.36; Ru -1.68 1.32 -1.39; P -1.43 1.69 1.30; Ru -1.46 -2.05 0.56; Ru 1.37 -1.19 -1.88; Ru -0.63 -0.12 2.54; P 0.76 -2.69 -0.32; Ru -1.40 -1.35 -2.05; Ru 2.66 -1.16 0.51; Ru 2.63 1.41 0.73; Ru 0.82 -2.23 1.99; Ru 0.49 2.97 0.95; Ru -3.29 -0.55 -0.67; Ru -0.16 0.48 -3.47; Ru 0.50 2.85 -2.00"}, "moving_most_across_the_top": "Ru, 2.5 Å from the guest", "at_the_end": {"neighbours": {"P": {"count": 2, "shortest_Å": 2.57, "mean_Å": 2.59}, "Ru": {"count": 11, "shortest_Å": 2.62, "mean_Å": 2.93}}, "charge_e": 1.46, "volume_Å³": 13.2, "moment_μB": 0.0}, "jump_Å": 2.39, "neighbours_left_behind": 8, "other_atoms_that_moved_over_1_Å": ["Ru 2.4", "P 2.0", "P 1.6", "P 1.2", "Ru 1.2", "Ru 1.0"], "band": [[0.0, 0.0], [0.3, 0.13], [0.5, 0.63], [0.6, 0.51], [0.7, 0.55], [0.8, 0.8], [1.2], [1.6, 0.83], [2.1, 0.75], [2.1, 0.42], [2.4, 0.2]], "other_bands'_tops_eV": ["1.67 (unfinished)", "3.21 (unfinished)", "3.85 (unfinished)"], "moved_with_spin": false, "rise_in_the_cell's_pressure_from_start_to_top_GPa": 0.55}}, {"cell": 2, "solution_energy_eV": {"r²SCAN": 0.56, "PBEsol": 0.73, "RPBE": 0.54}, "barrier_eV": {"r²SCAN": 1.53, "PBEsol": 1.59, "RPBE": 1.46}, "top_over_the_element_eV": {"r²SCAN": 2.1, "PBEsol": 2.32, "RPBE": 2.0}, "end_over_start_eV": {"r²SCAN": -0.64, "PBEsol": -0.8, "RPBE": -0.66}, "log10_of_the_hop's_rate_per_s": {"100 °C": {"r²SCAN": -7.8, "PBEsol": -8.6, "RPBE": -6.8, "spread": 1.8}, "400 °C": {"r²SCAN": 1.7, "PBEsol": 1.2, "RPBE": 2.2, "spread": 1.0}}, "in_r²SCAN": {"start's_distance_from_the_void_Å": 1.1, "at_the_start": {"neighbours": {"P": {"count": 4, "shortest_Å": 2.67, "mean_Å": 2.76}, "Ru": {"count": 10, "shortest_Å": 2.51, "mean_Å": 2.91}}, "charge_e": 1.53, "volume_Å³": 12.6, "moment_μB": 0.0, "atoms_near": "Ru 0.86 1.20 2.03; Ru -0.35 -2.52 -0.59; P 2.01 -1.75 -0.05; Ru -1.18 0.52 -2.35; Ru 1.37 1.52 -1.74; P -0.56 2.48 -0.86; Ru -1.69 -1.48 1.56; Ru 2.77 0.37 0.23; P -1.64 0.73 2.17; P -2.07 -1.41 -1.44; Ru -2.87 1.18 -0.14; Ru -1.25 2.73 1.27; Ru 0.81 -2.57 1.84; Ru 2.44 -0.86 -2.30"}, "host_atoms_displaced_over_1_Å_at_the_start": {"Ru": 2}, "rise_in_the_cell's_pressure_on_insertion_GPa": 4.59, "estimated_change_at_a_relaxed_volume_eV": {"solution_energy": -0.3, "barrier": -0.12}, "at_the_top": {"neighbours": {"P": {"count": 3, "shortest_Å": 2.55, "mean_Å": 2.77}, "Ru": {"count": 9, "shortest_Å": 2.42, "mean_Å": 2.77}}, "charge_e": 1.36, "volume_Å³": 12.1, "moment_μB": 0.0, "atoms_near": "Ru 0.93 -2.10 -0.76; Ru -2.20 1.08 -0.18; Ru -0.71 -1.78 1.64; P -0.59 0.43 2.44; P 0.37 2.39 -0.83; Ru 2.11 0.85 -1.17; Ru -0.10 -0.17 -2.60; Ru 1.75 0.83 1.80; Ru -0.43 2.44 1.33; P -1.13 -2.53 -1.61; Ru -2.79 -1.90 -0.21; Ru -2.93 -0.42 1.97"}, "moving_most_across_the_top": "the guest", "at_the_end": {"neighbours": {"P": {"count": 3, "shortest_Å": 2.68, "mean_Å": 2.8}, "Ru": {"count": 12, "shortest_Å": 2.67, "mean_Å": 2.94}}, "charge_e": 1.48, "volume_Å³": 13.2, "moment_μB": 0.0}, "jump_Å": 3.37, "neighbours_left_behind": 8, "other_atoms_that_moved_over_1_Å": ["Ru 2.9", "Ru 1.4", "Ru 1.2", "Ru 1.2", "Ru 1.1", "P 1.1", "P 1.1"], "band": [[0.0, 0.0], [0.3, 0.09], [0.5, 0.96], [1.0, 1.62], [1.4, 1.33], [1.5, 1.19], [1.5, 1.07], [1.7, 0.97], [2.2, 0.99], [2.8, 0.04], [3.4, -0.51]], "other_bands'_tops_eV": ["1.82 (unfinished)", "1.94 (unfinished)", "3.14 (unfinished)", "4.51 (unfinished)"], "moved_with_spin": false, "rise_in_the_cell's_pressure_from_start_to_top_GPa": 0.8}}, {"cell": 3, "solution_energy_eV": {"r²SCAN": -0.98, "PBEsol": -1.11, "RPBE": -0.93}, "barrier_eV": {"r²SCAN": 2.6, "PBEsol": 2.88, "RPBE": 2.46}, "top_over_the_element_eV": {"r²SCAN": 1.62, "PBEsol": 1.77, "RPBE": 1.53}, "end_over_start_eV": {"r²SCAN": 2.09, "PBEsol": 2.35, "RPBE": 1.99}, "log10_of_the_hop's_rate_per_s": {"100 °C": {"r²SCAN": -22.2, "PBEsol": -26.0, "RPBE": -20.3, "spread": 5.7}, "400 °C": {"r²SCAN": -6.3, "PBEsol": -8.4, "RPBE": -5.3, "spread": 3.1}}, "in_r²SCAN": {"start's_distance_from_the_void_Å": 0.8, "at_the_start": {"neighbours": {"P": {"count": 1, "shortest_Å": 2.86, "mean_Å": 2.86}, "Ru": {"count": 12, "shortest_Å": 2.61, "mean_Å": 2.89}}, "charge_e": 1.49, "volume_Å³": 13.2, "moment_μB": 0.0}, "host_atoms_displaced_over_1_Å_at_the_start": {"P": 3, "Ru": 4}, "rise_in_the_cell's_pressure_on_insertion_GPa": 2.63, "estimated_change_at_a_relaxed_volume_eV": {"solution_energy": -0.1, "barrier": -0.22}, "at_the_top": {"neighbours": {"P": {"count": 2, "shortest_Å": 2.74, "mean_Å": 2.87}, "Ru": {"count": 12, "shortest_Å": 2.57, "mean_Å": 2.85}}, "charge_e": 1.49, "volume_Å³": 12.3, "moment_μB": 0.0, "atoms_near": "Ru 0.82 -2.28 -0.84; Ru -1.04 2.32 0.59; Ru -1.22 -0.02 2.34; Ru 1.25 1.04 2.08; Ru -2.01 -1.31 -1.22; Ru 1.33 -1.65 1.66; Ru 0.21 1.92 -1.92; Ru 2.72 -0.30 -0.05; P -1.91 1.03 -1.68; Ru 0.16 -0.73 -2.86; P 2.15 0.80 -1.92; Ru 1.66 2.71 0.27; Ru -3.17 0.65 0.29; Ru -2.36 -2.34 1.21"}, "moving_most_across_the_top": "P, 3.8 Å from the guest", "at_the_end": {"neighbours": {"P": {"count": 2, "shortest_Å": 2.74, "mean_Å": 2.74}, "Ru": {"count": 10, "shortest_Å": 2.57, "mean_Å": 2.75}}, "charge_e": 1.45, "volume_Å³": 12.4, "moment_μB": 0.0}, "jump_Å": 2.24, "neighbours_left_behind": 7, "other_atoms_that_moved_over_1_Å": ["Ru 2.1", "Ru 2.0", "Ru 1.6", "Ru 1.3", "Ru 1.3", "P 1.2", "Ru 1.2", "P 1.1", "P 1.0", "P 1.0"], "band": [[0.0, 0.0], [0.0, 0.05], [0.1, 0.05], [0.6, 0.93], [1.1, 1.08], [1.3, 1.78], [1.4, 2.21], [1.8, 2.65], [2.0, 2.69], [2.3, 2.33], [2.2, 2.21]], "other_bands'_tops_eV": ["2.74", "3.07 (unfinished)"], "moved_with_spin": false, "rise_in_the_cell's_pressure_from_start_to_top_GPa": 2.05}}, {"cell": 3, "took_the_site_of_a_host_atom": "Ru", "barrier_eV": {"PBEsol": 0.67, "RPBE": 0.62}, "end_over_start_eV": {"PBEsol": -0.14, "RPBE": -0.08}, "log10_of_the_hop's_rate_per_s": {"100 °C": {"r²SCAN": 3.4, "PBEsol": 3.9, "RPBE": 4.5, "spread": 1.1}, "400 °C": {"r²SCAN": 7.9, "PBEsol": 8.2, "RPBE": 8.5, "spread": 0.6}}, "in_r²SCAN": {"start's_distance_from_the_void_Å": 1.5, "at_the_start": {"neighbours": {"P": {"count": 3, "shortest_Å": 2.57, "mean_Å": 2.87}, "Ru": {"count": 11, "shortest_Å": 2.51, "mean_Å": 2.86}}, "charge_e": 1.44, "volume_Å³": 12.5, "moment_μB": 0.0, "atoms_near": "Ru -1.02 -0.09 -2.29; Ru 0.29 0.62 2.47; P 2.54 0.25 -0.32; Ru -0.24 2.48 0.73; Ru 0.93 -2.30 -0.87; Ru -1.88 -2.01 0.04; Ru 2.05 -1.34 1.28; Ru -2.19 0.88 1.51; P -2.90 -0.07 -0.57; Ru 1.52 2.30 -1.22; P -0.54 2.16 -2.11; Ru 1.80 -0.49 -2.55; Ru -1.36 -1.57 2.52; Ru -2.47 2.06 -0.96"}, "host_atoms_displaced_over_1_Å_at_the_start": {"Ru": 1}, "rise_in_the_cell's_pressure_on_insertion_GPa": 3.41, "estimated_change_at_a_relaxed_volume_eV": {"solution_energy": -0.17, "barrier": 0.01}, "at_the_top": {"neighbours": {"P": {"count": 2, "shortest_Å": 2.65, "mean_Å": 2.71}, "Ru": {"count": 11, "shortest_Å": 2.62, "mean_Å": 2.89}}, "charge_e": 1.47, "volume_Å³": 13.2, "moment_μB": 0.0, "atoms_near": "Ru 0.39 2.49 -0.72; Ru 0.79 -1.87 1.68; P 2.51 -0.61 0.59; Ru -0.36 -2.58 -0.51; Ru -1.53 1.97 1.04; P -1.52 1.64 -1.62; Ru -2.14 -0.61 -1.65; Ru 0.35 -1.03 -2.57; Ru -0.94 0.03 2.64; Ru 2.35 1.53 0.98; Ru 2.43 0.68 -1.71; Ru 2.41 -2.26 -0.81; Ru 0.45 2.23 2.58"}, "moving_most_across_the_top": "P, 2.7 Å from the guest", "at_the_end": {"neighbours": {"P": {"count": 1, "shortest_Å": 2.8, "mean_Å": 2.8}, "Ru": {"count": 13, "shortest_Å": 2.55, "mean_Å": 2.87}}, "charge_e": 1.45, "volume_Å³": 12.4, "moment_μB": 0.0}, "jump_Å": 2.23, "neighbours_left_behind": 6, "other_atoms_that_moved_over_1_Å": ["P 2.4", "Ru 1.9", "P 1.4"], "band": [[0.0, 0.0], [0.1, 0.37], [1.0, 0.37], [1.4, 0.61], [1.6, 0.19], [1.6, 0.31], [1.8, 0.46], [2.1, 0.25], [2.2, -0.08], [2.2, 0.0], [2.2, -0.27]], "other_bands'_tops_eV": ["1.27", "1.62 (unfinished)", "2.12 (unfinished)", "3.20 (unfinished)"], "moved_with_spin": false, "rise_in_the_cell's_pressure_from_start_to_top_GPa": -0.07}}], "run_times": ["a search for paths on the learned potential PET-MAD-S 1.6 (101 atoms): 5,706 s on 16 vCPUs (Intel Xeon).", "r²SCAN relaxations and elastic bands in our DFT code, for a guest in a void, 11 runs (101 atoms): 60 to 188 s each on one H100.", "searches for saddles and their ends with a learned potential, and not DFT, 6 runs (101 atoms): 99 to 189 s each on one shared H100.", "searches for lower electronic states, and single points in r²SCAN, PBEsol and RPBE, in our DFT code, 7 runs (100 to 101 atoms): 36 to 99 s each on one H100.", "r²SCAN relaxation of an element's crystal in our DFT code (1 atoms): 11 s on 8 vCPUs (AMD EPYC).", "PBEsol relaxation of an element's crystal in our DFT code (1 atoms): 8 s on 8 vCPUs (AMD EPYC).", "RPBE relaxation of an element's crystal in our DFT code (1 atoms): 9 s on 8 vCPUs (AMD EPYC).", "searches for lower electronic states, and single points in r²SCAN, PBEsol and RPBE, in our DFT code, 2 runs (100 atoms): 35 to 36 s each on one H200."]}